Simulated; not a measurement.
{"formula": "Sc4TiN5", "space_group": "I4/mmm", "property": "plasma frequency and Fermi velocity", "method": {"name": "r²SCAN", "program": "The DFT code and BoltzTraP2 26.3.1", "known_error": "In our tests on 28 metals, its plasma frequencies missed the measured ones by 13% in the median and were mostly too high, most of all in the magnets Fe and FeSn, at 1.7 and 2.6 times the measured."}, "notes": ["BoltzTraP2 interpolated the bands from 198 irreducible k-points. The sums over the Fermi surface are at 300 K, without spin–orbit coupling. The plasma frequency is Drude's, unscreened. All electrons are taken to have one mean free path λ, which isn't calculated. Correlations that make electrons heavier are left out."], "structure": {"cell": {"a": 3.143, "c": 22.159}, "sites": [["Sc", "4e", 0, 0, 0.1994], ["Sc", "4e", 0, 0, 0.4021], ["Ti", "2a", 0, 0, 0], ["N", "2b", 0, 0, 0.5], ["N", "4e", 0, 0, 0.0952], ["N", "4e", 0, 0, 0.3009]], "relaxed_in": "r²SCAN", "starting_structure": "a calculated one from the Alexandria database"}, "values": {"plasma_frequency_eV": 3.61, "rms_fermi_velocity_1e5_m_per_s": 5.98, "resistivity_times_mean_free_path_1e-16_ohm_m2": 23.1, "lowest_plasma_frequency_eV": 2.43, "highest_plasma_frequency_eV": 4.08, "resistivity_times_mean_free_path_along_best_axis_1e-16_ohm_m2": 18.8, "resistivity_times_mean_free_path_along_worst_axis_1e-16_ohm_m2": 43.3}, "ground_state": {"method": "r²SCAN", "program": "dft", "energy_above_hull_meV_per_atom": 15, "magnetic_order": "none"}, "notes_on_the_results": {"notes": ["The plasma frequency is 4.08 eV in the ab plane and 2.43 along c, with a root mean square of 3.61. On their own k-mesh, these sums have 0.15 states per eV and atom at the Fermi level.", "The resistivity times λ is 18.8 × 10⁻¹⁶ Ω m² in the ab plane and 43.3 along c, with a harmonic mean of 23.1."]}, "run_times": {"this_property": ["r²SCAN single point with band energies (10 atoms, 400 k-points, bands at 72 k-points): 14 s on 4 vCPUs (AMD EPYC).", "r²SCAN single point with band energies, 2 runs (10 atoms, 400 k-points): 8 s (bands at 198 k-points) and 8 s (bands at 320 k-points) on 16 vCPUs (AMD EPYC).", "BoltzTraP2, band interpolation and Boltzmann transport, 2 runs (10 atoms, 3 bands): 4 s (198 irreducible k-points) and 5 s (72 irreducible k-points) on 4 vCPUs (AMD EPYC).", "Together these used 5.8 vCPU-minutes."]}}